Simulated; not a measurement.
{"formula": "NiCO4", "space_group": "P2_1", "property": "dielectric response", "method": {"name": "r²SCAN+U (U = 2.4 eV on Ni) finite displacements for the vibrations and the Born charges, by forces and Berry phases, and HSE06 perturbation theory for the electronic permittivity, at 0 K, in its magnetic order", "program": "dft", "known_error": "In our tests of this method on magnetic insulators in which HSE06 gave a value, most of them with a U, the electronic permittivity was typically 5% from the measured one (12 crystals, whose mean errors reached 10%), and the static one typically 7% (15, many measured at room temperature, whose mean errors reached 21%)."}, "notes": ["Perturbation theory here doesn't take r²SCAN with spin, so the electronic permittivity is HSE06's, on the same structure.", "The indices and the reflectance, at normal incidence, hold well below the gap and above the vibrations, and the polarisability is by Clausius and Mossotti's relation. A single permittivity is a mean over directions, and the single index and the reflectance follow from the mean electronic permittivity. The principal indices are listed lowest first, and the birefringence is their spread.", "Tensors have x along a and y in the plane of a and b, and a Born tensor is that of the atom at its site's listed position, with a row for each direction of the field. An element's sites are numbered in the structure's order.", "The listed frequencies are harmonic, at Γ and transverse, with each degenerate set given once. Stability away from Γ wasn't calculated.", "The static permittivity is for a cell that keeps its shape, so it leaves out any part from a piezoelectric strain.", "The remaining notes are on the crystal's structure and ground state.", "In our tests on oxides, the gap in r²SCAN with a U missed measured ones by 0.5 eV on average, and was about as often too wide as too narrow.", "r²SCAN+U can choose the wrong magnetic order, or give one to a crystal that really has none."], "caution": "The crystal's structure or ground state is in some doubt; see the notes after the results.", "structure": {"cell": {"a": 3.093, "b": 8.851, "c": 9.189, "beta": 90.71}, "sites": [["Ni", "2a", 0.109, 0, 0.3778], ["Ni", "2a", 0.1116, 0.8595, 0.8722], ["C", "2a", 0.3029, 0.3209, 0.4055], ["C", "2a", 0.3064, 0.5303, 0.9024], ["O", "2a", 0.0515, 0.7164, 0.2334], ["O", "2a", 0.1187, 0.2068, 0.4572], ["O", "2a", 0.1302, 0.6488, 0.946], ["O", "2a", 0.1356, 0.0982, 0.7537], ["O", "2a", 0.3783, 0.4195, 0.9931], ["O", "2a", 0.3791, 0.4373, 0.4884], ["O", "2a", 0.3902, 0.3306, 0.268], ["O", "2a", 0.391, 0.5068, 0.7654]], "relaxed_in": "r²SCAN+U (U = 2.4 eV on Ni)", "starting_structure": "a calculated one from the Alexandria database"}, "values": {"static_permittivity": 6.29, "electronic_permittivity": 2.99, "ionic_permittivity": 3.3, "refractive_index": 1.73, "principal_refractive_indices": [1.639, 1.757, 1.784], "birefringence": 0.145, "reflectance_below_the_gap": 0.071, "electronic_polarisability_Å3_per_formula_unit": 5.98, "static_permittivity_tensor": [[4.65, 0, 0.07], [0, 7.95, 0], [0.07, 0, 6.25]], "electronic_permittivity_tensor": [[2.69, 0, -0.05], [0, 3.18, 0], [-0.05, 0, 3.08]], "born_charges_e": [{"site": "Ni1", "mean": 2.27, "tensor": [[2.36, 0.12, 0.04], [0.06, 2.09, -0.26], [0.02, -0.36, 2.38]]}, {"site": "Ni2", "mean": 2.25, "tensor": [[2.28, -0.11, 0.04], [-0.06, 2.22, 0.21], [0.02, 0.37, 2.26]]}, {"site": "C1", "mean": 2.48, "tensor": [[0.88, 0.72, -0.41], [1.12, 3.06, -0.11], [-0.34, 0.87, 3.49]]}, {"site": "C2", "mean": 2.48, "tensor": [[0.85, -0.78, -0.35], [-1.1, 3.01, 0.08], [-0.27, -0.81, 3.58]]}, {"site": "O1", "mean": 0.01, "tensor": [[0.05, -0.05, -0.04], [-0.11, -0.2, -0.08], [-0.07, -0.16, 0.16]]}, {"site": "O2", "mean": -1.43, "tensor": [[-0.97, -0.45, 0.23], [-0.68, -2.22, 0.4], [0.19, 0.02, -1.09]]}, {"site": "O3", "mean": -1.42, "tensor": [[-0.93, 0.5, 0.2], [0.71, -2.32, -0.31], [0.12, 0.03, -1.03]]}, {"site": "O4", "mean": -0.04, "tensor": [[0.01, 0.06, -0.02], [-0.04, -0.07, 0.15], [0.07, -0.08, -0.06]]}, {"site": "O5", "mean": -1.67, "tensor": [[-1.12, 0.22, -0.15], [0.3, -1.81, 0.94], [-0.12, 1.23, -2.1]]}, {"site": "O6", "mean": -1.66, "tensor": [[-1.12, -0.21, -0.11], [-0.34, -1.9, -0.97], [-0.12, -1.2, -1.98]]}, {"site": "O7", "mean": -1.61, "tensor": [[-1.11, -0.02, 0.29], [-0.13, -0.93, 0.32], [0.24, 0.1, -2.78]]}, {"site": "O8", "mean": -1.65, "tensor": [[-1.17, 0.08, 0.29], [0.11, -0.94, -0.31], [0.25, -0.19, -2.84]]}], "infrared_active_frequencies_cm-1": [39, 58, 74, 79, 86, 95, 100, 105, 118, 132, 136, 142, 142, 144, 155, 164, 167, 170, 174, 175, 196, 206, 217, 233, 242, 243, 254, 256, 266, 267, 271, 274, 310, 322, 322, 330, 332, 355, 360, 362, 376, 399, 403, 664, 670, 670, 672, 729, 730, 741, 742, 840, 840, 843, 843, 1095, 1098, 1110, 1112, 1316, 1335, 1426, 1450, 1517, 1567, 1570, 1600, 1603, 1622], "permittivity_that_each_adds": [0.0, 0.39, 0.0, 0.36, 0.06, 0.01, 0.02, 0.0, 0.0, 0.0, 0.01, 0.03, 0.0, 0.0, 0.01, 0.0, 0.02, 0.0, 0.02, 0.22, 0.0, 0.01, 0.0, 0.0, 0.02, 0.05, 0.01, 0.23, 0.03, 0.39, 0.02, 0.01, 0.02, 0.0, 0.48, 0.05, 0.0, 0.07, 0.01, 0.01, 0.21, 0.0, 0.0, 0.0, 0.0, 0.0, 0.0, 0.0, 0.0, 0.0, 0.0, 0.0, 0.0, 0.0, 0.04, 0.0, 0.01, 0.0, 0.0, 0.27, 0.0, 0.09, 0.0, 0.0, 0.07, 0.0, 0.0, 0.0, 0.02], "other_optical_frequencies_cm-1": [], "highest_polar_longitudinal_frequency_cm-1": 1645}, "ground_state": {"method": "r²SCAN+U", "program": "dft", "energy_above_hull_meV_per_atom": 106, "magnetic_order": "ferrimagnetic"}, "notes_on_the_results": {"notes": ["Of the 3.30 that the ions add to the mean permittivity, 0.48 comes from the vibration at 322 cm⁻¹ (kinetic energy 57% O and 36% Ni), 0.39 from that at 58 cm⁻¹ (84% O and 15% Ni) and 0.39 from that at 267 cm⁻¹ (53% O and 41% Ni). The polar vibrations' mean frequency, weighted by what each adds and taken over inverse squares, is 124 cm⁻¹.", "The lowest optical vibration's kinetic energy is 49% O and 43% Ni, and the highest one's 68% C and 32% O.", "For comparison, the crystal was relaxed again and calculated wholly in PBEsol, with a U of 6.2 eV on Ni. Its volume there is 0.2% larger. Its gap on the k-mesh is then 1.33 eV. That gives a mean electronic permittivity of 3.52 and a static one of 6.82, with the lowest vibration at 36 cm⁻¹. That relaxation, and any run in PBEsol with phonons or Berry phases, count in this record's times, but not in its values.", "The remaining notes are on the crystal's structure and ground state.", "The crystal's relaxation began in space group P2_1/c with 24 atoms in the primitive cell, and didn't keep that symmetry.", "The crystal holds O₂ or O₃ units that are hardly reduced. They gain from oxygen's fitted energy without having reacted, so it looks more stable than it is."]}, "run_times": {"this_property": ["r²SCAN+U finite-difference Γ-point phonons with their ground state (24 atoms, 56 k-points, spin-polarised): 11 min on 16 vCPUs (AMD EPYC).", "r²SCAN+U single point with Berry-phase polarisation, 73 runs (24 atoms, 160 k-points, spin-polarised): 29 s to 2.3 min each on 16 vCPUs, summing to 76 min.", "HSE06 single point (24 atoms, 20 k-points, spin-polarised): 90 s on 16 vCPUs (Intel Xeon).", "HSE06 DFPT permittivity and Born charges with their ground state (24 atoms, 20 k-points, further k-points of its own for the field's response, spin-polarised): 10 min on 32 vCPUs (Intel Xeon).", "PBEsol+U single point (24 atoms, 40 k-points, spin-polarised): 45 s on 4 vCPUs (Intel Xeon).", "PBEsol+U single point (24 atoms, 144 k-points, spin-polarised): 21 s on 16 vCPUs (Intel Xeon).", "PBEsol+U relaxation (24 atoms, 40 k-points, spin-polarised, 9 steps): 21 s on 16 vCPUs (AMD EPYC).", "PBEsol+U single point with band energies, 2 runs (24 atoms, 144 k-points, spin-polarised): 32 s (bands at 92 k-points) and 47 s (bands at 32 k-points) on 16 vCPUs.", "PBEsol+U DFPT Γ-point phonons, permittivity and Born charges with their ground state (24 atoms, 90 k-points, further k-points of its own for the field's response, spin-polarised): 3.6 min on 16 vCPUs (AMD EPYC).", "Together these used 31 vCPU-hours."]}}